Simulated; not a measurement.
{"series": "Ions by the loss of S from OsSₙ, in the gas", "what_changes": "the number of S ligands, n", "about": "These values are gathered from the members' own records, and the series may have further members that aren't given here. A pair of members is compared in the methods that have both. The methods disagree on it if two put it in opposite orders, each by more than any stated margin, and it's otherwise too close to tell if one is within that margin. Signs are counted likewise. A percentage is null where the mean size is within the margin. Agreement between methods doesn't show that they're right.", "quantities": [{"quantity": "the threshold at 0 K of dissociative attachment, with the electron on what is lost, in eV", "methods_and_checks": ["A threshold is the least energy that an electron has to bring for the parts at rest, with no barrier or resonance calculated, and a negative one means that the step gives out energy. Single points in PySCF, in a triple-zeta basis with diffuse functions (quadruple zeta for CCSD(T)), on ωB97X-D3(BJ) structures, with a shared spin–orbit shift and, unless the value is vertical, zero-point energy. A member may never have been made. Each ion has the lowest form that any start reached. Other isomers weren't searched for, and may lie lower. Thresholds of attachment aren't checked against measurements."], "members": [{"member": "e⁻ + OsS → Os + S⁻", "note": "The spin–orbit shift, which is only rough for a transition metal's ions, is 0.23 eV for this value.", "ωB97M-V": 1.74, "PBE0-D3(BJ)": 2.11, "r²SCAN-D4": 2.17, "B2GP-PLYP-D3(BJ)": 2.11, "CCSD(T)": 1.87}, {"member": "e⁻ + OsS2 → OsS + S⁻", "note": "ωB97M-V is 0.37 eV from CCSD(T) for this value, so the main value is unsure.", "ωB97M-V": 2.5, "PBE0-D3(BJ)": 2.85, "r²SCAN-D4": 3.34, "B2GP-PLYP-D3(BJ)": 3.17, "CCSD(T)": 2.87}, {"member": "e⁻ + OsS3 → OsS2 + S⁻", "ωB97M-V": 2.55, "PBE0-D3(BJ)": 2.78, "r²SCAN-D4": 2.94, "B2GP-PLYP-D3(BJ)": 3.29, "CCSD(T)": 2.89}], "agreement": {"margin": 0.05, "all methods": {"on_each_member's_sign": {"agree": 3, "disagree": 0}, "on_each_pair's_order": {"agree": 2, "disagree": 1}}, "PBE0-D3(BJ) against ωB97M-V": {"on_each_member's_sign": {"agree": 3, "disagree": 0}, "on_each_pair's_order": {"agree": 2, "disagree": 0, "too_close_to_tell": 1}, "mean_difference": 0.317, "mean_absolute_difference_as_percent_of_the_mean_size": 14.0, "mean_absolute_difference_in_changes_between_members_as_percent_of_their_mean_size": 17.3}, "r²SCAN-D4 against ωB97M-V": {"on_each_member's_sign": {"agree": 3, "disagree": 0}, "on_each_pair's_order": {"agree": 2, "disagree": 0, "too_close_to_tell": 1}, "mean_difference": 0.553, "mean_absolute_difference_as_percent_of_the_mean_size": 24.4, "mean_absolute_difference_in_changes_between_members_as_percent_of_their_mean_size": 55.6}, "B2GP-PLYP-D3(BJ) against ωB97M-V": {"on_each_member's_sign": {"agree": 3, "disagree": 0}, "on_each_pair's_order": {"agree": 2, "disagree": 0, "too_close_to_tell": 1}, "mean_difference": 0.593, "mean_absolute_difference_as_percent_of_the_mean_size": 26.2, "mean_absolute_difference_in_changes_between_members_as_percent_of_their_mean_size": 45.7}, "CCSD(T) against ωB97M-V": {"on_each_member's_sign": {"agree": 3, "disagree": 0}, "on_each_pair's_order": {"agree": 2, "disagree": 0, "too_close_to_tell": 1}, "mean_difference": 0.28, "mean_absolute_difference_as_percent_of_the_mean_size": 12.4, "mean_absolute_difference_in_changes_between_members_as_percent_of_their_mean_size": 29.6}}}, {"quantity": "the threshold at 0 K of dissociative ionisation, in eV", "methods_and_checks": ["A threshold is the least energy that an electron has to bring for the parts at rest, with no barrier or resonance calculated, and a negative one means that the step gives out energy. Single points in PySCF, in a triple-zeta basis with diffuse functions (quadruple zeta for CCSD(T)), on ωB97X-D3(BJ) structures, with a shared spin–orbit shift and, unless the value is vertical, zero-point energy. A member may never have been made. Each ion has the lowest form that any start reached. Other isomers weren't searched for, and may lie lower. The check that follows covers only the members that are marked as within it. On 16 measured thresholds of dissociative ionisation (of halomethanes, three hydrides and three carbonyls), ωB97M-V is off by a mean of 0.25 eV (2.1%), which passes the limit of 3% that was set beforehand, as do its trends."], "members": [{"member": "e⁻ + OsS → Os⁺ + S + 2 e⁻", "note": "CCSD(T) is unsure, since its triples move it by 0.68 eV for this value. The spin–orbit shift, which is only rough for a transition metal's ions, is 0.19 eV for this value.", "ωB97M-V": 12.4, "PBE0-D3(BJ)": 12.36, "r²SCAN-D4": 12.53, "B2GP-PLYP-D3(BJ)": 12.51, "CCSD(T)": 12.23}, {"member": "e⁻ + OsS2 → OsS⁺ + S + 2 e⁻", "note": "CCSD(T) is unsure, since its triples move it by 0.85 eV for this value. The quartet of OsS⁺ lies too close to its sextet to be sure of its spin.", "ωB97M-V": 13.12, "PBE0-D3(BJ)": 13.12, "r²SCAN-D4": 13.53, "B2GP-PLYP-D3(BJ)": 13.52, "CCSD(T)": 13.22}, {"member": "e⁻ + OsS3 → OsS2⁺ + S + 2 e⁻", "note": "In the reference determinant of CCSD(T), OsS2⁺ is a mixture of spins (⟨S²⟩ is 0.97, against 0.75 for a pure doublet), which makes CCSD(T) and B2GP-PLYP-D3(BJ) less sure.", "ωB97M-V": 13.39, "PBE0-D3(BJ)": 13.52, "r²SCAN-D4": 13.67, "B2GP-PLYP-D3(BJ)": 13.74, "CCSD(T)": 13.46}], "agreement": {"margin": 0.05, "all methods": {"on_each_member's_sign": {"agree": 3, "disagree": 0}, "on_each_pair's_order": {"agree": 3, "disagree": 0}}, "PBE0-D3(BJ) against ωB97M-V": {"on_each_member's_sign": {"agree": 3, "disagree": 0}, "on_each_pair's_order": {"agree": 3, "disagree": 0}, "mean_difference": 0.03, "mean_absolute_difference_as_percent_of_the_mean_size": 0.4, "mean_absolute_difference_in_changes_between_members_as_percent_of_their_mean_size": 17.2}, "r²SCAN-D4 against ωB97M-V": {"on_each_member's_sign": {"agree": 3, "disagree": 0}, "on_each_pair's_order": {"agree": 3, "disagree": 0}, "mean_difference": 0.273, "mean_absolute_difference_as_percent_of_the_mean_size": 2.1, "mean_absolute_difference_in_changes_between_members_as_percent_of_their_mean_size": 28.3}, "B2GP-PLYP-D3(BJ) against ωB97M-V": {"on_each_member's_sign": {"agree": 3, "disagree": 0}, "on_each_pair's_order": {"agree": 3, "disagree": 0}, "mean_difference": 0.287, "mean_absolute_difference_as_percent_of_the_mean_size": 2.2, "mean_absolute_difference_in_changes_between_members_as_percent_of_their_mean_size": 29.3}, "CCSD(T) against ωB97M-V": {"on_each_member's_sign": {"agree": 3, "disagree": 0}, "on_each_pair's_order": {"agree": 3, "disagree": 0}, "mean_difference": 0.0, "mean_absolute_difference_as_percent_of_the_mean_size": 0.9, "mean_absolute_difference_in_changes_between_members_as_percent_of_their_mean_size": 27.3}}}, {"quantity": "the threshold at 0 K of dissociative attachment, with the electron on what remains, in eV", "methods_and_checks": ["A threshold is the least energy that an electron has to bring for the parts at rest, with no barrier or resonance calculated, and a negative one means that the step gives out energy. Single points in PySCF, in a triple-zeta basis with diffuse functions (quadruple zeta for CCSD(T)), on ωB97X-D3(BJ) structures, with a shared spin–orbit shift and, unless the value is vertical, zero-point energy. A member may never have been made. Each ion has the lowest form that any start reached. Other isomers weren't searched for, and may lie lower. Thresholds of attachment aren't checked against measurements."], "members": [{"member": "e⁻ + OsS → Os⁻ + S", "note": "The spin–orbit shift, which is only rough for a transition metal's ions, is 0.26 eV for this value.", "ωB97M-V": 3.12, "PBE0-D3(BJ)": 3.15, "r²SCAN-D4": 3.14, "B2GP-PLYP-D3(BJ)": 3.22, "CCSD(T)": 2.98}, {"member": "e⁻ + OsS2 → OsS⁻ + S", "ωB97M-V": 2.45, "PBE0-D3(BJ)": 2.68, "r²SCAN-D4": 2.95, "B2GP-PLYP-D3(BJ)": 2.98, "CCSD(T)": 2.62}, {"member": "e⁻ + OsS3 → OsS2⁻ + S", "note": "CCSD(T) is unsure, since its triples move it by 0.61 eV for this value. The spin–orbit shift, which is only rough for a transition metal's ions, is 0.39 eV for this value.", "ωB97M-V": 1.64, "PBE0-D3(BJ)": 2.0, "r²SCAN-D4": 2.33, "B2GP-PLYP-D3(BJ)": 2.53, "CCSD(T)": 1.99}], "agreement": {"margin": 0.05, "all methods": {"on_each_member's_sign": {"agree": 3, "disagree": 0}, "on_each_pair's_order": {"agree": 3, "disagree": 0}}, "PBE0-D3(BJ) against ωB97M-V": {"on_each_member's_sign": {"agree": 3, "disagree": 0}, "on_each_pair's_order": {"agree": 3, "disagree": 0}, "mean_difference": 0.207, "mean_absolute_difference_as_percent_of_the_mean_size": 8.6, "mean_absolute_difference_in_changes_between_members_as_percent_of_their_mean_size": 22.3}, "r²SCAN-D4 against ωB97M-V": {"on_each_member's_sign": {"agree": 3, "disagree": 0}, "on_each_pair's_order": {"agree": 3, "disagree": 0}, "mean_difference": 0.403, "mean_absolute_difference_as_percent_of_the_mean_size": 16.8, "mean_absolute_difference_in_changes_between_members_as_percent_of_their_mean_size": 45.3}, "B2GP-PLYP-D3(BJ) against ωB97M-V": {"on_each_member's_sign": {"agree": 3, "disagree": 0}, "on_each_pair's_order": {"agree": 3, "disagree": 0}, "mean_difference": 0.507, "mean_absolute_difference_as_percent_of_the_mean_size": 21.1, "mean_absolute_difference_in_changes_between_members_as_percent_of_their_mean_size": 53.4}, "CCSD(T) against ωB97M-V": {"on_each_member's_sign": {"agree": 3, "disagree": 0}, "on_each_pair's_order": {"agree": 3, "disagree": 0}, "mean_difference": 0.127, "mean_absolute_difference_as_percent_of_the_mean_size": 9.2, "mean_absolute_difference_in_changes_between_members_as_percent_of_their_mean_size": 33.1}}}]}